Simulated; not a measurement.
{"series": "A molecule parts over two of the surface's atoms (the etchant: HF; the surface: hydroxylated monoclinic ZrO₂(-111), with 2.3 terminal OH, 2.3 bridging OH and 2.3 H₂O per nm²; the atoms to which its halves are drawn: Zr and OH)", "what_changes": "the proton's relay", "about": "These values are gathered from the members' own records, and the series may have further members that aren't given here. A pair of members is compared in the methods that have both. The methods disagree on it if two put it in opposite orders, each by more than any stated margin, and it's otherwise too close to tell if one is within that margin. Signs are counted likewise. A percentage is null where the mean size is within the margin. Agreement between methods doesn't show that they're right.", "quantities": [{"quantity": "the adsorption energy, in eV", "methods_and_checks": ["Plane-wave PAW DFT on slabs in VASP 6.6.1, with no zero-point terms. A learned potential proposed the structures, r²SCAN+rVV10 converged them, and any other method is a single point on those. This sort of step hasn't been checked against measurements. Where 17 saddles from the same search were set against experiments, mostly for small molecules on silicon and metals, r²SCAN+rVV10's energy from the gas was off by 0.38 eV on average (70% of their mean size), and too low in 16. These checks, and any counts of repeated searches, are from calculations in our DFT code, another code. The quickest 26 of 28 steps that were searched afresh in both codes had the same sort of outcome, though in one a search found only a part of the path. Their r²SCAN+rVV10 barriers and other energies differed by a mean 0.018 eV (under 2%), and by at most 0.05 eV but for two reaction energies (0.13 and 0.28 eV), whose searches probably found different products. The other 2 weren't compared. RPBE has no dispersion term, so can put a state that dispersion binds, as it does a large adsorbed molecule, far too high. The methods' agreement is therefore also counted without it."], "members": [{"member": "HF", "note": "Its own record lists a doubt. Its path starts with one bond already parted, for which no saddle was located.", "r²SCAN+rVV10": -1.29, "HSE06-D3(BJ)": -1.19, "rev-vdW-DF2": -1.2, "RPBE": -0.69}, {"member": "H₂O", "r²SCAN+rVV10": -1.75, "HSE06-D3(BJ)": -1.56, "rev-vdW-DF2": -1.56, "RPBE": -0.73}, {"member": "NH₃", "note": "Its own record lists a doubt. Its path starts with one bond already parted, for which no saddle was located.", "r²SCAN+rVV10": -2.19, "HSE06-D3(BJ)": -2.1, "rev-vdW-DF2": -2.02, "RPBE": -1.08}, {"member": "none", "r²SCAN+rVV10": -0.85, "HSE06-D3(BJ)": -0.81, "rev-vdW-DF2": -0.8, "RPBE": -0.49}], "agreement": {"margin": 0.03, "all methods but RPBE": {"on_each_member's_sign": {"agree": 4, "disagree": 0}, "on_each_pair's_order": {"agree": 6, "disagree": 0}}, "all methods": {"on_each_member's_sign": {"agree": 4, "disagree": 0}, "on_each_pair's_order": {"agree": 6, "disagree": 0}}, "HSE06-D3(BJ) against r²SCAN+rVV10": {"on_each_member's_sign": {"agree": 4, "disagree": 0}, "on_each_pair's_order": {"agree": 6, "disagree": 0}, "mean_difference": 0.105, "mean_absolute_difference_as_percent_of_the_mean_size": 6.9, "mean_absolute_difference_in_changes_between_members_as_percent_of_their_mean_size": 10.3}, "rev-vdW-DF2 against r²SCAN+rVV10": {"on_each_member's_sign": {"agree": 4, "disagree": 0}, "on_each_pair's_order": {"agree": 6, "disagree": 0}, "mean_difference": 0.125, "mean_absolute_difference_as_percent_of_the_mean_size": 8.2, "mean_absolute_difference_in_changes_between_members_as_percent_of_their_mean_size": 11.2}, "RPBE against r²SCAN+rVV10": {"on_each_member's_sign": {"agree": 4, "disagree": 0}, "on_each_pair's_order": {"agree": 6, "disagree": 0}, "mean_difference": 0.772, "mean_absolute_difference_as_percent_of_the_mean_size": 50.8, "mean_absolute_difference_in_changes_between_members_as_percent_of_their_mean_size": 59.6}}}, {"quantity": "the reaction energy, in eV", "methods_and_checks": ["Plane-wave PAW DFT on slabs in VASP 6.6.1, with no zero-point terms. A learned potential proposed the structures, r²SCAN+rVV10 converged them, and any other method is a single point on those. This sort of step hasn't been checked against measurements. Where 17 saddles from the same search were set against experiments, mostly for small molecules on silicon and metals, r²SCAN+rVV10's energy from the gas was off by 0.38 eV on average (70% of their mean size), and too low in 16. These checks, and any counts of repeated searches, are from calculations in our DFT code, another code. The quickest 26 of 28 steps that were searched afresh in both codes had the same sort of outcome, though in one a search found only a part of the path. Their r²SCAN+rVV10 barriers and other energies differed by a mean 0.018 eV (under 2%), and by at most 0.05 eV but for two reaction energies (0.13 and 0.28 eV), whose searches probably found different products. The other 2 weren't compared. RPBE has no dispersion term, so can put a state that dispersion binds, as it does a large adsorbed molecule, far too high. The methods' agreement is therefore also counted without it. A relay comes back unchanged, so it can't change this energy. Any differences here only show which forms of the surface and the product each case's search found."], "members": [{"member": "HF", "note": "Its own record lists a doubt.", "r²SCAN+rVV10": -0.51, "HSE06-D3(BJ)": -0.47, "rev-vdW-DF2": -0.46, "RPBE": -0.57}, {"member": "H₂O", "note": "It's to the lowest product found, which is at another bond or site than the path. The path's own is -0.28 eV in r²SCAN+rVV10.", "r²SCAN+rVV10": -0.51, "HSE06-D3(BJ)": -0.47, "rev-vdW-DF2": -0.47, "RPBE": -0.57}, {"member": "NH₃", "note": "Its own record lists a doubt. It's to the lowest product found, which is at another bond or site than the path. The path's own is -0.29 eV in r²SCAN+rVV10.", "r²SCAN+rVV10": -0.51, "HSE06-D3(BJ)": -0.47, "rev-vdW-DF2": -0.47, "RPBE": -0.57}, {"member": "none", "note": "It's to the lowest product found, which is at another bond or site than the path. The path's own is -0.33 eV in r²SCAN+rVV10.", "r²SCAN+rVV10": -0.51, "HSE06-D3(BJ)": -0.47, "rev-vdW-DF2": -0.47, "RPBE": -0.58}], "agreement": {"margin": 0.03, "all methods but RPBE": {"on_each_member's_sign": {"agree": 4, "disagree": 0}, "on_each_pair's_order": {"agree": 0, "disagree": 0, "too_close_to_tell": 6}}, "all methods": {"on_each_member's_sign": {"agree": 4, "disagree": 0}, "on_each_pair's_order": {"agree": 0, "disagree": 0, "too_close_to_tell": 6}}, "HSE06-D3(BJ) against r²SCAN+rVV10": {"on_each_member's_sign": {"agree": 4, "disagree": 0}, "on_each_pair's_order": {"agree": 0, "disagree": 0, "too_close_to_tell": 6}, "mean_difference": 0.04, "mean_absolute_difference_as_percent_of_the_mean_size": 7.8, "mean_absolute_difference_in_changes_between_members_as_percent_of_their_mean_size": null}, "rev-vdW-DF2 against r²SCAN+rVV10": {"on_each_member's_sign": {"agree": 4, "disagree": 0}, "on_each_pair's_order": {"agree": 0, "disagree": 0, "too_close_to_tell": 6}, "mean_difference": 0.0425, "mean_absolute_difference_as_percent_of_the_mean_size": 8.3, "mean_absolute_difference_in_changes_between_members_as_percent_of_their_mean_size": null}, "RPBE against r²SCAN+rVV10": {"on_each_member's_sign": {"agree": 4, "disagree": 0}, "on_each_pair's_order": {"agree": 0, "disagree": 0, "too_close_to_tell": 6}, "mean_difference": -0.0625, "mean_absolute_difference_as_percent_of_the_mean_size": 12.3, "mean_absolute_difference_in_changes_between_members_as_percent_of_their_mean_size": null}}}]}